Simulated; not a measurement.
{"formula": "LuTiO3", "space_group": "Pnma", "property": "magnetic ordering temperature, exchange couplings and magnons", "method": {"name": "r²SCAN+U (U = 1.4 eV on Ti) fit to collinear orders' energies, with a classical Monte Carlo", "program": "The DFT code and UppASD 6.0.2", "known_error": "On oxides and fluorides with a U it was mostly too low, and came within a quarter of the measured ordering temperature for 7 of 9 in our first test but only 1 of 11 in a second, where it gave 0.1 to 2 times the measured one, and it was far too high for a ferromagnetic iodide."}, "notes": ["The couplings are from the energies of collinear orders, with the relaxed crystal held. 20 runs were made, in cells of up to 40 atoms. The k-meshes have 24 to 54 points.", "The Curie–Weiss temperature is much rougher than an ordering temperature, and can have the wrong sign where couplings compete.", "A coupling's neighbours are the number of such pairs that an atom of its first site has, on average.", "With the same couplings, quantum spins S would have mean-field and Curie–Weiss temperatures (S + 1)/S times as large as these classical ones.", "With a U the couplings and magnons may still be too strong. Classical spins order too low, which can hide that in the temperature.", "The remaining notes are on the crystal's structure and ground state.", "r²SCAN+U can choose the wrong magnetic order, or give one to a crystal that really has none.", "A U can give moments to a compound with one d electron that really has none, as it does the metal SrVO₃, and VO₂, whose ions really pair."], "values": {"curie_temperature_K": 58, "mean_field_temperature_K": 81, "curie_weiss_temperature_K": 81, "model_keeps_the_order": true, "magnon_bandwidth_meV": 81, "spin_wave_stiffness_meV_Å2": 102, "exchange_stiffness_pJ_per_m": 0.72, "mean_spins_with_what_they_induce_μB": {"Ti": 1.0}, "chief_couplings": [{"pair": "Ti–Ti", "distance_Å": 3.79, "neighbours": 2, "J_meV": 1.99}, {"pair": "Ti–Ti", "distance_Å": 3.86, "neighbours": 4, "J_meV": 4.09}, {"pair": "Ti–Ti", "distance_Å": 5.26, "neighbours": 2, "J_meV": -0.16}, {"pair": "Ti–Ti", "distance_Å": 5.41, "neighbours": 4, "J_meV": 0.12}, {"pair": "Ti–Ti", "distance_Å": 5.66, "neighbours": 2, "J_meV": 0.29}]}, "structure": {"cell": {"a": 5.66, "b": 7.578, "c": 5.261}, "sites": [["Lu", "4c", 0.0759, 0.25, 0.4753], ["Ti", "4a", 0, 0, 0], ["O", "4c", 0.4475, 0.25, 0.6358], ["O", "8d", 0.1865, 0.5633, 0.6878]], "relaxed_in": "r²SCAN+U (U = 1.4 eV on Ti)", "starting_structure": "a calculated one from the Open Quantum Materials Database"}, "ground_state": {"method": "r²SCAN+U", "program": "dft", "energy_above_hull_meV_per_atom": 0, "magnetic_order": "ferromagnetic"}, "notes_on_the_results": {"notes": ["They are fitted to E = −Σ J e·e over pairs of unit vectors, so a positive J favours parallel spins. There are 7 couplings, out to 6.5 Å, which take in those of longer bonds. Of the couplings, 2 are too small to tell from none, and taken as none. The fit misses the energies by 0.15 meV per spin, where those energies span 20 meV per spin.", "All of one atom's couplings add up to: Ti +21.0 meV.", "In the model this order is stable against every small turn, so no spiral, canting or other order lies lower.", "The magnons are from linear spin-wave theory without anisotropy. Their stiffness is the geometric mean of three principal values that run from 64 to 150 meV Å²."]}, "run_times": {"this_property": ["r²SCAN+U single point, 4 runs (20 atoms, 54 k-points, spin-polarised): 22 to 31 s each on 4 vCPUs (AMD EPYC), summing to 1.8 min.", "r²SCAN+U single point, 16 runs (40 atoms, spin-polarised): from 15 s (3×3×3 k-mesh) to 28 s (24 k-points) on 16 vCPUs, summing to 5.5 min.", "UppASD, classical Heisenberg Monte Carlo temperature scan with the model's ground state and spin waves (4 spins and 28 couplings per cell, supercells of some thousands of spins): 20 s on 16 vCPUs (AMD EPYC).", "Together these used 1.7 vCPU-hours."]}}